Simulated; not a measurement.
{"series": "Ions by the loss of Me from GeMe2(NH2)ₙ, in the gas", "what_changes": "the number of NH2 ligands, n", "about": "These values are gathered from the members' own records, and the series may have further members that aren't given here. A pair of members is compared in the methods that have both. The methods disagree on it if two put it in opposite orders, each by more than any stated margin, and it's otherwise too close to tell if one is within that margin. Signs are counted likewise. A percentage is null where the mean size is within the margin. Agreement between methods doesn't show that they're right.", "quantities": [{"quantity": "the threshold at 0 K of dissociative attachment, with the electron on what is lost, in eV", "methods_and_checks": ["A threshold is the least energy that an electron has to bring for the parts at rest, with no barrier or resonance calculated, and a negative one means that the step gives out energy. Single points in PySCF, in a triple-zeta basis with diffuse functions (quadruple zeta for CCSD(T)), on ωB97X-D3(BJ) structures, with a shared spin–orbit shift and, unless the value is vertical, zero-point energy. A member may never have been made. Each ion has the lowest form that any start reached. Other isomers weren't searched for, and may lie lower. Thresholds of attachment aren't checked against measurements."], "members": [{"member": "e⁻ + GeMe2 → GeMe + CH3⁻", "note": "GeMe2 keeps 1 imaginary mode, of up to 65i cm⁻¹, which pushing the atoms that way didn't remove.", "ωB97M-V": 2.68, "PBE0-D3(BJ)": 2.74, "r²SCAN-D4": 2.66, "B2GP-PLYP-D3(BJ)": 2.73, "CCSD(T)": 2.68}, {"member": "e⁻ + GeMe2(NH2) → GeMe(NH2) + CH3⁻", "ωB97M-V": 1.38, "PBE0-D3(BJ)": 1.62, "r²SCAN-D4": 1.59, "B2GP-PLYP-D3(BJ)": 1.51, "CCSD(T)": 1.41}, {"member": "e⁻ + GeMe2(NH2)2 → GeMe(NH2)2 + CH3⁻", "ωB97M-V": 3.28, "PBE0-D3(BJ)": 3.29, "r²SCAN-D4": 3.13, "B2GP-PLYP-D3(BJ)": 3.34, "CCSD(T)": 3.34}], "agreement": {"margin": 0.05, "all methods": {"on_each_member's_sign": {"agree": 3, "disagree": 0}, "on_each_pair's_order": {"agree": 3, "disagree": 0}}, "PBE0-D3(BJ) against ωB97M-V": {"on_each_member's_sign": {"agree": 3, "disagree": 0}, "on_each_pair's_order": {"agree": 3, "disagree": 0}, "mean_difference": 0.103, "mean_absolute_difference_as_percent_of_the_mean_size": 4.2, "mean_absolute_difference_in_changes_between_members_as_percent_of_their_mean_size": 12.1}, "r²SCAN-D4 against ωB97M-V": {"on_each_member's_sign": {"agree": 3, "disagree": 0}, "on_each_pair's_order": {"agree": 3, "disagree": 0}, "mean_difference": 0.0133, "mean_absolute_difference_as_percent_of_the_mean_size": 5.2, "mean_absolute_difference_in_changes_between_members_as_percent_of_their_mean_size": 18.9}, "B2GP-PLYP-D3(BJ) against ωB97M-V": {"on_each_member's_sign": {"agree": 3, "disagree": 0}, "on_each_pair's_order": {"agree": 3, "disagree": 0}, "mean_difference": 0.08, "mean_absolute_difference_as_percent_of_the_mean_size": 3.3, "mean_absolute_difference_in_changes_between_members_as_percent_of_their_mean_size": 4.2}, "CCSD(T) against ωB97M-V": {"on_each_member's_sign": {"agree": 3, "disagree": 0}, "on_each_pair's_order": {"agree": 3, "disagree": 0}, "mean_difference": 0.03, "mean_absolute_difference_as_percent_of_the_mean_size": 1.2, "mean_absolute_difference_in_changes_between_members_as_percent_of_their_mean_size": 3.2}}}, {"quantity": "the threshold at 0 K of dissociative ionisation, in eV", "methods_and_checks": ["A threshold is the least energy that an electron has to bring for the parts at rest, with no barrier or resonance calculated, and a negative one means that the step gives out energy. Single points in PySCF, in a triple-zeta basis with diffuse functions (quadruple zeta for CCSD(T)), on ωB97X-D3(BJ) structures, with a shared spin–orbit shift and, unless the value is vertical, zero-point energy. A member may never have been made. Each ion has the lowest form that any start reached. Other isomers weren't searched for, and may lie lower. The check that follows covers only the members that are marked as within it. On 16 measured thresholds of dissociative ionisation (of halomethanes, three hydrides and three carbonyls), ωB97M-V is off by a mean of 0.25 eV (2.1%), which passes the limit of 3% that was set beforehand, as do its trends."], "members": [{"member": "e⁻ + GeMe2 → GeMe⁺ + CH3 + 2 e⁻", "note": "GeMe2 keeps 1 imaginary mode, of up to 65i cm⁻¹, which pushing the atoms that way didn't remove.", "ωB97M-V": 9.63, "PBE0-D3(BJ)": 9.68, "r²SCAN-D4": 9.65, "B2GP-PLYP-D3(BJ)": 9.64, "CCSD(T)": 9.74}, {"member": "e⁻ + GeMe2(NH2) → GeMe(NH2)⁺ + CH3 + 2 e⁻", "ωB97M-V": 9.6, "PBE0-D3(BJ)": 9.6, "r²SCAN-D4": 9.5, "B2GP-PLYP-D3(BJ)": 9.57, "CCSD(T)": 9.69}, {"member": "e⁻ + GeMe2(NH2)2 → GeMe(NH2)2⁺ + CH3 + 2 e⁻", "ωB97M-V": 9.18, "PBE0-D3(BJ)": 9.11, "r²SCAN-D4": 9.0, "B2GP-PLYP-D3(BJ)": 9.12, "CCSD(T)": 9.25}], "agreement": {"margin": 0.05, "all methods": {"on_each_member's_sign": {"agree": 3, "disagree": 0}, "on_each_pair's_order": {"agree": 2, "disagree": 0, "too_close_to_tell": 1}}, "PBE0-D3(BJ) against ωB97M-V": {"on_each_member's_sign": {"agree": 3, "disagree": 0}, "on_each_pair's_order": {"agree": 2, "disagree": 0, "too_close_to_tell": 1}, "mean_difference": -0.00667, "mean_absolute_difference_as_percent_of_the_mean_size": 0.4, "mean_absolute_difference_in_changes_between_members_as_percent_of_their_mean_size": 26.7}, "r²SCAN-D4 against ωB97M-V": {"on_each_member's_sign": {"agree": 3, "disagree": 0}, "on_each_pair's_order": {"agree": 2, "disagree": 0, "too_close_to_tell": 1}, "mean_difference": -0.0867, "mean_absolute_difference_as_percent_of_the_mean_size": 1.1, "mean_absolute_difference_in_changes_between_members_as_percent_of_their_mean_size": 44.4}, "B2GP-PLYP-D3(BJ) against ωB97M-V": {"on_each_member's_sign": {"agree": 3, "disagree": 0}, "on_each_pair's_order": {"agree": 2, "disagree": 0, "too_close_to_tell": 1}, "mean_difference": -0.0267, "mean_absolute_difference_as_percent_of_the_mean_size": 0.4, "mean_absolute_difference_in_changes_between_members_as_percent_of_their_mean_size": 15.6}, "CCSD(T) against ωB97M-V": {"on_each_member's_sign": {"agree": 3, "disagree": 0}, "on_each_pair's_order": {"agree": 2, "disagree": 0, "too_close_to_tell": 1}, "mean_difference": 0.09, "mean_absolute_difference_as_percent_of_the_mean_size": 1.0, "mean_absolute_difference_in_changes_between_members_as_percent_of_their_mean_size": 8.9}}}, {"quantity": "the threshold at 0 K of dissociative attachment, with the electron on what remains, in eV", "methods_and_checks": ["A threshold is the least energy that an electron has to bring for the parts at rest, with no barrier or resonance calculated, and a negative one means that the step gives out energy. Single points in PySCF, in a triple-zeta basis with diffuse functions (quadruple zeta for CCSD(T)), on ωB97X-D3(BJ) structures, with a shared spin–orbit shift and, unless the value is vertical, zero-point energy. A member may never have been made. Each ion has the lowest form that any start reached. Other isomers weren't searched for, and may lie lower. Thresholds of attachment aren't checked against measurements."], "members": [{"member": "e⁻ + GeMe2 → GeMe⁻ + CH3", "note": "GeMe2 keeps 1 imaginary mode, of up to 65i cm⁻¹, which pushing the atoms that way didn't remove.", "ωB97M-V": 2.02, "PBE0-D3(BJ)": 1.82, "r²SCAN-D4": 1.56, "B2GP-PLYP-D3(BJ)": 1.94, "CCSD(T)": 1.91}, {"member": "e⁻ + GeMe2(NH2) → GeMe(NH2)⁻ + CH3", "ωB97M-V": 1.53, "PBE0-D3(BJ)": 1.53, "r²SCAN-D4": 1.37, "B2GP-PLYP-D3(BJ)": 1.54, "CCSD(T)": 1.49}, {"member": "e⁻ + GeMe2(NH2)2 → GeMe(NH2)2⁻ + CH3", "ωB97M-V": 1.93, "PBE0-D3(BJ)": 1.98, "r²SCAN-D4": 1.77, "B2GP-PLYP-D3(BJ)": 1.96, "CCSD(T)": 1.96}], "agreement": {"margin": 0.05, "all methods": {"on_each_member's_sign": {"agree": 3, "disagree": 0}, "on_each_pair's_order": {"agree": 2, "disagree": 1}}, "PBE0-D3(BJ) against ωB97M-V": {"on_each_member's_sign": {"agree": 3, "disagree": 0}, "on_each_pair's_order": {"agree": 2, "disagree": 1}, "mean_difference": -0.05, "mean_absolute_difference_as_percent_of_the_mean_size": 4.6, "mean_absolute_difference_in_changes_between_members_as_percent_of_their_mean_size": 51.0}, "r²SCAN-D4 against ωB97M-V": {"on_each_member's_sign": {"agree": 3, "disagree": 0}, "on_each_pair's_order": {"agree": 2, "disagree": 1}, "mean_difference": -0.26, "mean_absolute_difference_as_percent_of_the_mean_size": 14.2, "mean_absolute_difference_in_changes_between_members_as_percent_of_their_mean_size": 61.2}, "B2GP-PLYP-D3(BJ) against ωB97M-V": {"on_each_member's_sign": {"agree": 3, "disagree": 0}, "on_each_pair's_order": {"agree": 2, "disagree": 0, "too_close_to_tell": 1}, "mean_difference": -0.0133, "mean_absolute_difference_as_percent_of_the_mean_size": 2.2, "mean_absolute_difference_in_changes_between_members_as_percent_of_their_mean_size": 22.4}, "CCSD(T) against ωB97M-V": {"on_each_member's_sign": {"agree": 3, "disagree": 0}, "on_each_pair's_order": {"agree": 2, "disagree": 0, "too_close_to_tell": 1}, "mean_difference": -0.04, "mean_absolute_difference_as_percent_of_the_mean_size": 3.3, "mean_absolute_difference_in_changes_between_members_as_percent_of_their_mean_size": 28.6}}}]}